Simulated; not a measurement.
{"formula": "W", "space_group": "Im-3m", "property": "the elastic constants, and the bulk, shear and Young's moduli, in a hybrid", "method": {"name": "small strains in a hybrid, starting from the crystal as relaxed in HSEsol", "program": "dft", "run_in": "HSEsol", "as_run": ["The DFT code strained the relaxed crystal in HSEsol. Its stresses are corrected for a coarse k-mesh by runs of r²SCAN. r²SCAN has next to no gap there, so that correction is rough."], "in_general": "The crystal is strained slightly along each independent direction, in the hybrid that relaxed it and its own magnetic order. Each cell's atoms are relaxed on a coarse k-mesh, and r²SCAN's change of stress on a fine one corrects for that, except in a magnetic or correlated insulator, or where a strain nearly closes r²SCAN's gap. The moduli are Hill's means at 0 K. The DFT code relaxes the crystal and each strained cell's atoms, and gives the stresses. Our own scripts combine them and fit the constants."}, "caution": "Some of these results are doubtful; see the notes after them.", "structure": {"cell": {"a": 3.146}, "sites": [["W", "2a", 0, 0, 0]], "relaxed_in": "HSEsol", "starting_structure": "a measured one from the Crystallography Open Database"}, "values": {"bulk_modulus_in_GPa": 350, "shear_modulus_in_GPa": 186, "Young's_modulus_in_GPa": 473}, "notes_on_the_results": {"notes": ["The DFT code strained the relaxed crystal in HSEsol. Its stresses are corrected for a coarse k-mesh by runs of r²SCAN. r²SCAN has next to no gap there, so that correction is rough.", "Elastic constants in GPa (atoms relaxed under strains of about 2%): C₁₁ = 619, C₁₂ = 216, C₄₄ = 176.", "A polycrystal, by Hill's mean: bulk modulus 350 GPa, shear modulus 186 GPa, Young's modulus 473 GPa, Poisson's ratio 0.27.", "With 4,096 k-points on the coarse mesh in place of 2,744, the bulk and shear moduli are 346 and 177 GPa, and single strains' stiffnesses move by up to 8%.", "Held at the hybrid's lattice and not its own, and with its atoms relaxed, r²SCAN gives a bulk modulus of 351 GPa and a shear modulus of 173 GPa."], "on_the_method": {"caveats": ["With 4,096 k-points on the coarse mesh in place of 2,744, the bulk and shear moduli are 346 and 177 GPa, and single strains' stiffnesses move by up to 8%."]}}, "run_times": {"this_calculation": ["r²SCAN relaxation in a fixed cell for the elastic constants (1 atom, 30×30×30 k-mesh, 1 step): 7 s on 4 vCPUs (Intel Xeon).", "r²SCAN relaxation in a fixed cell for the elastic constants, 2 runs (1 atom, 30×30×30 k-mesh, 1 step): 6 to 11 s each on 16 vCPUs (AMD EPYC).", "HSEsol relaxation in a fixed cell for the elastic constants, 2 runs (1 atom, 14×14×14 k-mesh, 1 step): 53 to 68 s each on 16 vCPUs.", "r²SCAN single point for the elastic constants, 6 runs (1 atom): from 2 s (14×14×14 k-mesh) to 14 s (30×30×30 k-mesh) on 4 vCPUs (AMD EPYC), summing to 42 s.", "HSEsol single point for the elastic constants, 2 runs (1 atom, 16×16×16 k-mesh): 58 to 89 s each on 16 vCPUs (AMD EPYC).", "Together these used 79 vCPU-minutes."]}}